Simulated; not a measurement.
{"formula": "Sr2VO4", "space_group": "Pna2_1", "property": "altermagnetism and spin splitting", "method": {"name": "r²SCAN+U (U = 1 eV on V)", "program": "dft", "known_error": "Its classing of a given order agreed with a second analysis for all 137 antiferromagnets in our tests, and r²SCAN overstated the largest splitting by 40% in the one metal that we set against photoemission (Yang et al., arXiv:2405.12575)."}, "notes": ["These values belong to the calculated collinear order, which may well not be the real one, and another order would have others.", "The remaining notes are on the crystal's structure and ground state.", "A crystal with this formula and space group has been made, but this one began from another, predicted structure, and needn't have the same arrangement of atoms.", "r²SCAN+U can choose the wrong magnetic order, or give one to a crystal that really has none.", "A U can give moments to a compound with one d electron that really has none, as it does the metal SrVO₃, and VO₂, whose ions really pair."], "caution": "The crystal's structure or ground state is in some doubt; see the notes after the results.", "structure": {"cell": {"a": 14.03, "b": 5.805, "c": 10.136}, "sites": [["Sr", "4a", 0.0494, 0.2311, 0], ["Sr", "4a", 0.1205, 0.1903, 0.357], ["Sr", "4a", 0.1302, 0.7291, 0.778], ["Sr", "4a", 0.205, 0.6918, 0.1333], ["V", "4a", 0.0283, 0.2755, 0.6471], ["V", "4a", 0.2227, 0.6973, 0.4886], ["O", "4a", 0.012, 0.0647, 0.7693], ["O", "4a", 0.0274, 0.4694, 0.2173], ["O", "4a", 0.046, 0.7836, 0.0046], ["O", "4a", 0.1222, 0.8639, 0.5362], ["O", "4a", 0.1385, 0.3852, 0.5846], ["O", "4a", 0.1992, 0.1398, 0.1315], ["O", "4a", 0.209, 0.4501, 0.9251], ["O", "4a", 0.2426, 0.5073, 0.3536]], "relaxed_in": "r²SCAN+U (U = 1 eV on V)", "starting_structure": "a calculated one from the Open Quantum Materials Database"}, "values": {"is_altermagnet": true, "largest_spin_moment_within_a_sphere_μB": 0.72, "wave_type": "d", "mean_splitting_in_the_top_1_eV_of_filled_states_eV": 0.001, "mean_splitting_in_the_bottom_1_eV_of_empty_states_eV": 0.003, "largest_splitting_in_those_filled_states_eV": 0.006, "is_clearly_below_other_sorts_of_order": false, "best_other_order_less_best_altermagnet_meV_per_magnetic_atom": 0.2}, "ground_state": {"method": "r²SCAN+U", "program": "dft", "energy_above_hull_meV_per_atom": 8, "magnetic_order": "antiferromagnetic"}, "notes_on_the_results": {"notes": ["In the calculated order, spins are parallel out to 4.61 Å, and opposed in half of the V1–V2 pairs at 4.94 Å and in all at 5.34 Å. An element's sites are numbered as they come in the structure. The real crystal's pattern can be another.", "It is an altermagnet, of d-wave type. No translation or inversion takes one spin's atoms to the other's, but a glide reflection does. So the two spins' bands are split, with a sign that changes across two surfaces through Γ. Of the orders that were searched, the best that isn't an altermagnet lies 0.7 meV per V higher. An order that alternates from cell to cell is no altermagnet. For each of the 7 distinct ways to double the cell, the one that is most like this order was also run, with no atom moved from this order's own relaxed structure. The lowest of those, which alternates across the (001) planes, lies within 0.5 meV per V of it, which is too close to rank. The energy that is given for the best other order counts the lowest of the doubled cells too.", "The splittings leave out spin–orbit coupling, and are between each band and the same band of the other spin at its k-point. A mean splitting is over a mesh of 251 k-points that is skewed to keep off the planes where symmetry allows no splitting. The largest splitting found in the top 1 eV of the filled states is 0.006 eV, between −0.30 and −0.29 eV from the valence top, at a point near k = (0.27, 0.11, 0.12). Bands are paired in order of energy, which understates a splitting where they cross. Here k is in the reciprocal axes of the conventional cell.", "The remaining notes are on the crystal's structure and ground state.", "Another structure of this formula, a measured one (COD 1008477) in space group I4/mmm, lies 8 meV per atom below the crystal."]}, "run_times": {"this_property": ["r²SCAN+U single point with band energies (56 atoms, 48 k-points, bands at 125 k-points, spin-polarised): 4.8 min on 16 vCPUs (AMD EPYC).", "r²SCAN+U single point, 8 runs (spin-polarised): from 84 s (56 atoms, 48 k-points) to 11 min (112 atoms, 24 k-points) on 16 vCPUs, summing to 39 min.", "Together these used 12 vCPU-hours."]}}